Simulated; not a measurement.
{"material": "amorphous Si₀.₉Al₀.₁N₁.₃ on Ga₂AsSb", "family": "amorphous insulators on silicon, germanium and other cubic channels", "design": {"channel": "Ga2AsSb", "host": "Si", "guest": "Al", "share": 0.1, "nitrogen": 1}, "what": "one periodic stack of amorphous Si₀.₉Al₀.₁N₁.₃ and Ga₂AsSb(001), with two interfaces", "formula": "Al8Ga48As20N112Sb20Si72", "method": "A stack is periodic, with two abrupt interfaces on Ga₂AsSb(001), and has no native oxide, interlayer, hydrogen or fixed charge. Both of the channel's faces end in Ga. The insulator has just enough extra anions to take the electrons of the faces' cut bonds. The channel is an unstrained, ordered cell of eight atoms, and not a random alloy. The insulator was melted and quenched between the faces by the learned potential PET-MAD, with every mass set to 25 u, under restraints that keep the channel whole, its back bonds free of anions, the anions apart and the film unpolarised. Then r²SCAN relaxed it for up to about eight steps at one k-point, with the channel's inner planes held, and lined up the two sides by the potentials at their atoms. The insulator's edges are medians over 6 cells of the glass alone, which PET-MAD quenched and r²SCAN relaxed. They are from PBE0 with 1/ε∞ of exact exchange, in one snapshot of PET-MAD's zero-point and 300 K vibrations. The channel's edges are HSE06's at r²SCAN's lattice, with the valence edge raised as spin–orbit coupling raises r²SCAN's. The code is our DFT code, but for the channel's lattice and spin–orbit shift and the glass's ε∞, which are VASP's.", "check_against_measurements": {"summary": "This method failed its check, against internal photoemission from one group on 12 channels and photoemission from seven groups on silicon. Between channels, a change in the insulator's conduction edge over the channel's valence edge was 0.68 eV off (root mean square), where 0.5 was allowed and predicting no change gives 0.70. A change of insulator was 0.69 eV off for electrons, against 0.64, and 0.87 for holes, against 0.92. Without silica, both were about twice as far off as predicting no change. Against internal photoemission, the conduction edges of insulators other than silica lay 0.5 eV too low on silicon, on average, and 0.5 eV too high on germanium. Barriers for holes were 0.7 eV too high on average, and Al₂O₃'s and HfO₂'s on silicon 0.9 to 2.3 eV too high. Nine of the alloy channels weren't compared, SiGe among them. The channel's gap, which the barrier for electrons subtracts, is unchecked, as are the density, the permittivity and the bonds.", "properties": {}}, "caveats": ["The potential feels no long-range field, and it sets where the ions near the interface end up, and so the interface's dipole. Melting eight pairs again in r²SCAN moved their mean barriers by up to 0.7 eV, and the standard errors leave that out.", "A stack has a gap if r²SCAN gives it over 0.3 eV at its one k-point. The others are averaged in, and the mean is unsound if they are the majority.", "By our own rule, a cell is partly crystallised if its cations' strongest Bragg peak is over half a perfect crystal's. Glassy ones have 0.15 to 0.4 of it, and some lie between.", "The hybrid's gaps of these glasses can miss those of real films by about 2 eV either way. Silica's is 9.9 eV against a measured 8.9 (Afanas'ev and Stesmans, 2000)."], "this_stack": {"electron_barrier_ev": 0.855, "hole_barrier_ev": 3.483, "r2scan_gap_at_one_k_point_ev": 0.506}, "mean_of_all_stacks": {"electron_barrier_ev": 2.517, "hole_barrier_ev": 1.819, "percent_with_a_gap": 60.0}, "partly_crystallised": false, "strongest_bragg_peak_of_the_cations": 0.168, "mean_atom_of_the_channel_faces": {"bonds_to_insulator_anions": 1.875, "bonds_to_insulator_cations": 0.375, "bonds_along_the_face": 0.0, "share_with_under_four_bonds": 0.312}, "largest_force_left_ev_angstrom": 0.123, "quench_ps": 13.8, "structure_from_learned_potential": {"lattice_angstrom": [[11.814, 0.0, 0.0], [0.0, 11.814, 0.0], [0.0, 0.0, 32.449]], "sites_fractional": [["Ga", 0.956, 0.9805, 0.4661], ["Ga", 0.283, 0.2899, 0.4615], ["Ga", 0.9893, 0.4432, 0.4422], ["Ga", 0.2892, 0.7681, 0.4482], ["Ga", 0.4881, 0.9643, 0.4541], ["Ga", 0.8115, 0.2433, 0.4673], ["Ga", 0.511, 0.47, 0.4457], ["Ga", 0.7433, 0.7883, 0.4521], ["As", 0.147, 0.3718, 0.4051], ["Sb", 0.3703, 0.1228, 0.4147], ["As", 0.1228, 0.8746, 0.4156], ["Sb", 0.3841, 0.613, 0.4049], ["As", 0.6507, 0.3592, 0.4104], ["Sb", 0.8771, 0.1123, 0.4074], ["As", 0.6205, 0.8775, 0.4029], ["Sb", 0.8753, 0.625, 0.4146], ["Ga", 0.0132, 0.246, 0.3643], ["Ga", 0.2372, 0.0014, 0.3673], ["Ga", 0.0144, 0.7486, 0.3675], ["Ga", 0.2423, 0.5036, 0.3603], ["Ga", 0.5113, 0.2439, 0.3676], ["Ga", 0.7383, 0.0018, 0.3614], ["Ga", 0.5092, 0.7467, 0.3615], ["Ga", 0.7419, 0.5006, 0.3655], ["As", 0.125, 0.125, 0.3186], ["Sb", 0.375, 0.375, 0.3186], ["As", 0.125, 0.625, 0.3186], ["Sb", 0.375, 0.875, 0.3186], ["As", 0.625, 0.125, 0.3186], ["Sb", 0.875, 0.375, 0.3186], ["As", 0.625, 0.625, 0.3186], ["Sb", 0.875, 0.875, 0.3186], ["Ga", 0.0087, 0.0, 0.273], ["Ga", 0.2413, 0.25, 0.273], ["Ga", 0.0087, 0.5, 0.273], ["Ga", 0.2413, 0.75, 0.273], ["Ga", 0.5087, 0.0, 0.273], ["Ga", 0.7413, 0.25, 0.273], ["Ga", 0.5087, 0.5, 0.273], ["Ga", 0.7413, 0.75, 0.273], ["As", 0.125, 0.375, 0.2275], ["Sb", 0.375, 0.125, 0.2275], ["As", 0.125, 0.875, 0.2275], ["Sb", 0.375, 0.625, 0.2275], ["As", 0.625, 0.375, 0.2275], ["Sb", 0.875, 0.125, 0.2275], ["As", 0.625, 0.875, 0.2275], ["Sb", 0.875, 0.625, 0.2275], ["Ga", 0.0087, 0.25, 0.182], ["Ga", 0.2413, 0.0, 0.182], ["Ga", 0.0087, 0.75, 0.182], ["Ga", 0.2413, 0.5, 0.182], ["Ga", 0.5087, 0.25, 0.182], ["Ga", 0.7413, 0.0, 0.182], ["Ga", 0.5087, 0.75, 0.182], ["Ga", 0.7413, 0.5, 0.182], ["As", 0.125, 0.125, 0.1365], ["Sb", 0.375, 0.375, 0.1365], ["As", 0.125, 0.625, 0.1365], ["Sb", 0.375, 0.875, 0.1365], ["As", 0.625, 0.125, 0.1365], ["Sb", 0.875, 0.375, 0.1365], ["As", 0.625, 0.625, 0.1365], ["Sb", 0.875, 0.875, 0.1365], ["Ga", 0.9986, 0.015, 0.0918], ["Ga", 0.2507, 0.237, 0.0908], ["Ga", 0.9999, 0.5068, 0.0913], ["Ga", 0.2339, 0.7573, 0.0895], ["Ga", 0.5147, 0.9957, 0.091], ["Ga", 0.7342, 0.2622, 0.087], ["Ga", 0.499, 0.5179, 0.0914], ["Ga", 0.7439, 0.7395, 0.0915], ["As", 0.1229, 0.3696, 0.0537], ["Sb", 0.4146, 0.1409, 0.0389], ["As", 0.1138, 0.8943, 0.0469], ["Sb", 0.3669, 0.635, 0.042], ["As", 0.6149, 0.4167, 0.0416], ["Sb", 0.8566, 0.1224, 0.0405], ["As", 0.6201, 0.8588, 0.0494], ["Sb", 0.8648, 0.6216, 0.0389], ["Ga", 0.035, 0.2247, 0.0129], ["Ga", 0.2043, 0.0027, 0.9884], ["Ga", 0.9644, 0.7914, 0.0051], ["Ga", 0.2559, 0.4624, 0.009], ["Ga", 0.4975, 0.3171, 0.9929], ["Ga", 0.7384, 0.9548, 0.9997], ["Ga", 0.4955, 0.7715, 0.9939], ["Ga", 0.6888, 0.5628, 0.9859], ["Si", 0.9037, 0.3339, 0.7142], ["N", 0.2797, 0.8197, 0.5477], ["N", 0.2199, 0.4071, 0.8907], ["N", 0.2092, 0.7453, 0.6911], ["N", 0.5988, 0.6277, 0.6977], ["Si", 0.525, 0.1996, 0.8696], ["Si", 0.7204, 0.3574, 0.8326], ["N", 0.2241, 0.9458, 0.6264], ["N", 0.0247, 0.6239, 0.7479], ["Si", 0.4879, 0.2685, 0.5923], ["N", 0.5647, 0.637, 0.7925], ["Si", 0.6716, 0.4491, 0.5851], ["N", 0.1931, 0.636, 0.5065], ["N", 0.972, 0.2784, 0.5553], ["Si", 0.9208, 0.0382, 0.6134], ["Si", 0.3066, 0.6919, 0.7271], ["N", 0.5511, 0.0859, 0.9032], ["N", 0.2034, 0.4493, 0.769], ["Si", 0.5407, 0.5855, 0.9187], ["N", 0.3595, 0.7524, 0.8337], ["Si", 0.4007, 0.2638, 0.8148], ["N", 0.9447, 0.9876, 0.8283], ["Si", 0.5088, 0.6471, 0.7402], ["N", 0.534, 0.3984, 0.5666], ["Si", 0.9819, 0.8258, 0.5606], ["N", 0.6189, 0.0433, 0.9761], ["N", 0.9721, 0.8185, 0.693], ["N", 0.8099, 0.1308, 0.6037], ["Al", 0.9898, 0.1308, 0.8389], ["Si", 0.7396, 0.1611, 0.7203], ["N", 0.7737, 0.1739, 0.5182], ["N", 0.4119, 0.1805, 0.5615], ["Si", 0.953, 0.6813, 0.8827], ["Si", 0.4702, 0.7033, 0.61], ["N", 0.8328, 0.6699, 0.9107], ["Si", 0.8254, 0.2303, 0.5623], ["N", 0.9495, 0.7255, 0.8327], ["Al", 0.6747, 0.9527, 0.7203], ["N", 0.3611, 0.7897, 0.6268], ["Si", 0.1664, 0.0783, 0.6201], ["N", 0.8498, 0.2635, 0.8373], ["Si", 0.2867, 0.2049, 0.6939], ["N", 0.173, 0.5966, 0.8362], ["N", 0.2242, 0.7079, 0.7691], ["Si", 0.4144, 0.8119, 0.5281], ["Al", 0.7228, 0.3094, 0.6404], ["Si", 0.2705, 0.2776, 0.8745], ["N", 0.2084, 0.5304, 0.96], ["Si", 0.8111, 0.6435, 0.5913], ["N", 0.7687, 0.3449, 0.5847], ["Si", 0.0794, 0.1581, 0.7431], ["N", 0.203, 0.7363, 0.9097], ["N", 0.5889, 0.23, 0.6274], ["N", 0.5425, 0.3922, 0.7015], ["Si", 0.0636, 0.2362, 0.6561], ["N", 0.8217, 0.0435, 0.7417], ["N", 0.4319, 0.7703, 0.733], ["Si", 0.4199, 0.9134, 0.7413], ["N", 0.1384, 0.1626, 0.9761], ["N", 0.7086, 0.8722, 0.9023], ["Al", 0.9003, 0.7151, 0.7812], ["N", 0.6973, 0.5821, 0.5659], ["Si", 0.4363, 0.3217, 0.675], ["Si", 0.1027, 0.8371, 0.9283], ["Si", 0.7618, 0.8279, 0.5299], ["N", 0.7998, 0.6051, 0.767], ["Si", 0.1554, 0.3387, 0.8], ["N", 0.8472, 0.8628, 0.9727], ["N", 0.0284, 0.0934, 0.501], ["N", 0.9077, 0.3905, 0.7635], ["Si", 0.5718, 0.5088, 0.6689], ["N", 0.1318, 0.9737, 0.9357], ["Si", 0.3077, 0.4595, 0.9306], ["N", 0.6356, 0.2982, 0.8695], ["Si", 0.7239, 0.0421, 0.6335], ["N", 0.5859, 0.7785, 0.624], ["Si", 0.2606, 0.8223, 0.8001], ["Si", 0.5914, 0.7945, 0.918], ["N", 0.0689, 0.741, 0.9662], ["N", 0.792, 0.2687, 0.6925], ["N", 0.9778, 0.9633, 0.575], ["N", 0.3686, 0.0712, 0.9764], ["N", 0.6784, 0.7387, 0.5024], ["N", 0.2054, 0.1935, 0.6506], ["N", 0.1877, 0.271, 0.5111], ["N", 0.5606, 0.0436, 0.4978], ["Si", 0.5798, 0.9017, 0.5912], ["Si", 0.9623, 0.493, 0.6524], ["N", 0.9563, 0.3187, 0.474], ["N", 0.6717, 0.4595, 0.6377], ["N", 0.7731, 0.1266, 0.9096], ["N", 0.028, 0.1072, 0.6353], ["N", 0.3835, 0.5655, 0.732], ["N", 0.4161, 0.5323, 0.9139], ["Si", 0.9483, 0.331, 0.8078], ["Si", 0.0776, 0.0092, 0.5387], ["N", 0.3254, 0.0697, 0.5022], ["N", 0.4482, 0.9316, 0.5639], ["N", 0.7028, 0.0235, 0.8178], ["Si", 0.1309, 0.6333, 0.9401], ["N", 0.8234, 0.3612, 0.9151], ["N", 0.4663, 0.5683, 0.6309], ["Si", 0.9997, 0.3975, 0.5828], ["N", 0.0695, 0.8648, 0.5182], ["N", 0.8129, 0.9142, 0.4892], ["N", 0.6688, 0.0809, 0.684], ["N", 0.0548, 0.6061, 0.6556], ["N", 0.1774, 0.0869, 0.5671], ["N", 0.6566, 0.4963, 0.9277], ["Si", 0.4566, 0.4436, 0.5202], ["N", 0.484, 0.8688, 0.9427], ["N", 0.7567, 0.4979, 0.8438], ["Si", 0.543, 0.1185, 0.6568], ["N", 0.3457, 0.489, 0.5535], ["Si", 0.2247, 0.0018, 0.7371], ["N", 0.3051, 0.9395, 0.776], ["N", 0.4133, 0.2881, 0.8689], ["N", 0.2371, 0.1702, 0.9055], ["Si", 0.8302, 0.8137, 0.9241], ["Al", 0.795, 0.521, 0.8989], ["N", 0.4282, 0.1732, 0.682], ["Si", 0.1608, 0.7558, 0.5331], ["N", 0.4341, 0.3483, 0.7737], ["Si", 0.4483, 0.0646, 0.5288], ["Si", 0.8433, 0.8219, 0.6661], ["Si", 0.2783, 0.8545, 0.6639], ["N", 0.895, 0.4722, 0.6958], ["N", 0.0822, 0.7315, 0.579], ["Al", 0.698, 0.0136, 0.8772], ["Si", 0.9032, 0.5276, 0.7445], ["Si", 0.5904, 0.0843, 0.7874], ["N", 0.5583, 0.6921, 0.8795], ["N", 0.4079, 0.3763, 0.4785], ["Si", 0.6635, 0.7292, 0.6653], ["N", 0.4148, 0.8299, 0.477], ["N", 0.9221, 0.5361, 0.6], ["Si", 0.6757, 0.354, 0.9182], ["N", 0.1154, 0.4932, 0.5734], ["N", 0.055, 0.403, 0.8316], ["N", 0.8597, 0.7511, 0.5588], ["N", 0.3113, 0.3477, 0.7015], ["Si", 0.4893, 0.6909, 0.8345], ["Si", 0.4928, 0.0102, 0.9505], ["N", 0.7965, 0.6995, 0.6409], ["N", 0.6358, 0.1981, 0.7552], ["Si", 0.9479, 0.9292, 0.7307], ["N", 0.0119, 0.3624, 0.6347], ["Si", 0.0589, 0.6086, 0.6016], ["N", 0.3238, 0.9506, 0.7009], ["N", 0.5935, 0.6834, 0.9573], ["N", 0.3996, 0.3476, 0.625], ["N", 0.0226, 0.2487, 0.7073], ["N", 0.7225, 0.827, 0.6965], ["Si", 0.1111, 0.1173, 0.9237], ["Si", 0.6969, 0.5464, 0.7979], ["Si", 0.6039, 0.6403, 0.5279], ["N", 0.0018, 0.172, 0.8934], ["Si", 0.217, 0.5322, 0.5394], ["N", 0.0454, 0.2203, 0.7911], ["Si", 0.3349, 0.4287, 0.744], ["N", 0.6619, 0.4067, 0.785], ["Si", 0.8654, 0.2335, 0.8951], ["Al", 0.2864, 0.206, 0.9584], ["N", 0.3442, 0.3513, 0.9692], ["Si", 0.1528, 0.589, 0.7834], ["N", 0.2555, 0.2589, 0.821], ["Si", 0.0676, 0.702, 0.6964], ["N", 0.5462, 0.975, 0.7534], ["N", 0.9797, 0.831, 0.8967], ["Si", 0.2264, 0.7196, 0.8597], ["N", 0.4873, 0.7061, 0.5551], ["Si", 0.009, 0.8582, 0.8431], ["Si", 0.6563, 0.1407, 0.9409], ["N", 0.5832, 0.0112, 0.6237], ["Si", 0.5715, 0.3359, 0.7526], ["N", 0.1561, 0.8391, 0.8359], ["N", 0.6119, 0.2719, 0.9536], ["Si", 0.0405, 0.2403, 0.5077], ["N", 0.0381, 0.5715, 0.901], ["N", 0.6913, 0.9235, 0.5593], ["N", 0.836, 0.9501, 0.642], ["N", 0.4961, 0.1502, 0.8192], ["Al", 0.7061, 0.0331, 0.5151], ["Si", 0.4194, 0.4667, 0.5985], ["N", 0.8764, 0.8603, 0.7683], ["Si", 0.3176, 0.8886, 0.5907], ["Si", 0.8278, 0.9804, 0.7943], ["Si", 0.2692, 0.1632, 0.5353], ["Si", 0.1184, 0.4902, 0.8677], ["N", 0.0711, 0.0077, 0.7376], ["N", 0.2253, 0.1477, 0.7368], ["N", 0.5467, 0.5377, 0.4988]]}, "structure_after_r2scan": {"lattice_angstrom": [[11.814, 0.0, 0.0], [0.0, 11.814, 0.0], [0.0, 0.0, 32.449]], "sites_fractional": [["Ga", 0.9453, 0.9871, 0.4659], ["Ga", 0.278, 0.2866, 0.4615], ["Ga", 0.9879, 0.4464, 0.4444], ["Ga", 0.2883, 0.7808, 0.445], ["Ga", 0.4854, 0.9677, 0.4541], ["Ga", 0.8007, 0.2499, 0.4669], ["Ga", 0.5053, 0.4691, 0.4467], ["Ga", 0.7411, 0.7872, 0.453], ["As", 0.1437, 0.3726, 0.406], ["Sb", 0.3697, 0.1242, 0.4141], ["As", 0.12, 0.8808, 0.4153], ["Sb", 0.3803, 0.6147, 0.4063], ["As", 0.6491, 0.3609, 0.4124], ["Sb", 0.8704, 0.1167, 0.4076], ["As", 0.6184, 0.8776, 0.404], ["Sb", 0.8754, 0.6268, 0.4162], ["Ga", 0.013, 0.2462, 0.3645], ["Ga", 0.2375, 0.0032, 0.3662], ["Ga", 0.0148, 0.7494, 0.3674], ["Ga", 0.2416, 0.5035, 0.3605], ["Ga", 0.5111, 0.2439, 0.3673], ["Ga", 0.7367, 0.9998, 0.3612], ["Ga", 0.5081, 0.7451, 0.3616], ["Ga", 0.7424, 0.5019, 0.366], ["As", 0.125, 0.125, 0.3186], ["Sb", 0.375, 0.375, 0.3186], ["As", 0.125, 0.625, 0.3186], ["Sb", 0.375, 0.875, 0.3186], ["As", 0.625, 0.125, 0.3186], ["Sb", 0.875, 0.375, 0.3186], ["As", 0.625, 0.625, 0.3186], ["Sb", 0.875, 0.875, 0.3186], ["Ga", 0.0087, 0.0, 0.273], ["Ga", 0.2413, 0.25, 0.273], ["Ga", 0.0087, 0.5, 0.273], ["Ga", 0.2413, 0.75, 0.273], ["Ga", 0.5087, 0.0, 0.273], ["Ga", 0.7413, 0.25, 0.273], ["Ga", 0.5087, 0.5, 0.273], ["Ga", 0.7413, 0.75, 0.273], ["As", 0.125, 0.375, 0.2275], ["Sb", 0.375, 0.125, 0.2275], ["As", 0.125, 0.875, 0.2275], ["Sb", 0.375, 0.625, 0.2275], ["As", 0.625, 0.375, 0.2275], ["Sb", 0.875, 0.125, 0.2275], ["As", 0.625, 0.875, 0.2275], ["Sb", 0.875, 0.625, 0.2275], ["Ga", 0.0087, 0.25, 0.182], ["Ga", 0.2413, 0.0, 0.182], ["Ga", 0.0087, 0.75, 0.182], ["Ga", 0.2413, 0.5, 0.182], ["Ga", 0.5087, 0.25, 0.182], ["Ga", 0.7413, 0.0, 0.182], ["Ga", 0.5087, 0.75, 0.182], ["Ga", 0.7413, 0.5, 0.182], ["As", 0.125, 0.125, 0.1365], ["Sb", 0.375, 0.375, 0.1365], ["As", 0.125, 0.625, 0.1365], ["Sb", 0.375, 0.875, 0.1365], ["As", 0.625, 0.125, 0.1365], ["Sb", 0.875, 0.375, 0.1365], ["As", 0.625, 0.625, 0.1365], ["Sb", 0.875, 0.875, 0.1365], ["Ga", 0.9975, 0.0167, 0.0921], ["Ga", 0.2486, 0.2391, 0.0911], ["Ga", 0.999, 0.5125, 0.0924], ["Ga", 0.2326, 0.7573, 0.0898], ["Ga", 0.513, 0.998, 0.0913], ["Ga", 0.7208, 0.2638, 0.0884], ["Ga", 0.5034, 0.5145, 0.0911], ["Ga", 0.7451, 0.737, 0.0907], ["As", 0.123, 0.3747, 0.0547], ["Sb", 0.4169, 0.1521, 0.0407], ["As", 0.1123, 0.8965, 0.0472], ["Sb", 0.3693, 0.6368, 0.0427], ["As", 0.6285, 0.4186, 0.0432], ["Sb", 0.8528, 0.1265, 0.0425], ["As", 0.6162, 0.859, 0.0494], ["Sb", 0.8656, 0.6156, 0.0389], ["Ga", 0.0297, 0.2308, 0.0157], ["Ga", 0.1987, 0.0107, 0.9904], ["Ga", 0.9576, 0.7924, 0.0074], ["Ga", 0.2551, 0.4683, 0.0097], ["Ga", 0.4975, 0.3276, 0.9957], ["Ga", 0.7354, 0.9625, 0.002], ["Ga", 0.4865, 0.7789, 0.9934], ["Ga", 0.6712, 0.579, 0.9881], ["Si", 0.8943, 0.3352, 0.7151], ["N", 0.2727, 0.8122, 0.5477], ["N", 0.2123, 0.4124, 0.8917], ["N", 0.2004, 0.7455, 0.6914], ["N", 0.5896, 0.6279, 0.6982], ["Si", 0.5181, 0.2042, 0.8704], ["Si", 0.7134, 0.3612, 0.8335], ["N", 0.2157, 0.9451, 0.6264], ["N", 0.0163, 0.6244, 0.7493], ["Si", 0.4788, 0.2684, 0.5936], ["N", 0.5548, 0.6363, 0.7924], ["Si", 0.6638, 0.4487, 0.5859], ["N", 0.1777, 0.6243, 0.5088], ["N", 0.962, 0.2766, 0.5566], ["Si", 0.9122, 0.0367, 0.6138], ["Si", 0.2974, 0.6936, 0.7278], ["N", 0.5461, 0.093, 0.9042], ["N", 0.1962, 0.4522, 0.7704], ["Si", 0.5295, 0.5967, 0.9165], ["N", 0.3492, 0.7563, 0.8339], ["Si", 0.3919, 0.2667, 0.8161], ["N", 0.9357, 0.9927, 0.8297], ["Si", 0.5, 0.6475, 0.7404], ["N", 0.5262, 0.3983, 0.5683], ["Si", 0.9768, 0.8238, 0.5617], ["N", 0.6137, 0.0492, 0.977], ["N", 0.9629, 0.8185, 0.6946], ["N", 0.8005, 0.1277, 0.6041], ["Al", 0.9791, 0.1364, 0.8414], ["Si", 0.7306, 0.1616, 0.7208], ["N", 0.7655, 0.175, 0.5184], ["N", 0.4028, 0.1795, 0.5636], ["Si", 0.9462, 0.687, 0.8847], ["Si", 0.4616, 0.7021, 0.6104], ["N", 0.8254, 0.6753, 0.912], ["Si", 0.816, 0.2292, 0.5627], ["N", 0.9418, 0.7301, 0.8342], ["Al", 0.6661, 0.9526, 0.7212], ["N", 0.3513, 0.7878, 0.6271], ["Si", 0.1566, 0.0777, 0.6207], ["N", 0.8428, 0.2679, 0.8387], ["Si", 0.2779, 0.2052, 0.695], ["N", 0.1662, 0.6006, 0.8372], ["N", 0.2148, 0.7112, 0.7695], ["Si", 0.4074, 0.8106, 0.5279], ["Al", 0.7139, 0.309, 0.6412], ["Si", 0.263, 0.2828, 0.8762], ["N", 0.2072, 0.5397, 0.9608], ["Si", 0.8038, 0.6435, 0.5923], ["N", 0.7598, 0.3432, 0.5861], ["Si", 0.0712, 0.1598, 0.7449], ["N", 0.1949, 0.7444, 0.9106], ["N", 0.5793, 0.2301, 0.6292], ["N", 0.5334, 0.3935, 0.7028], ["Si", 0.0528, 0.2345, 0.6577], ["N", 0.8133, 0.045, 0.7426], ["N", 0.4231, 0.7712, 0.7334], ["Si", 0.4109, 0.9142, 0.7418], ["N", 0.1336, 0.1702, 0.9781], ["N", 0.7013, 0.8796, 0.9035], ["Al", 0.8926, 0.717, 0.783], ["N", 0.6901, 0.5819, 0.5674], ["Si", 0.4283, 0.3218, 0.6761], ["Si", 0.0948, 0.8446, 0.9299], ["Si", 0.7549, 0.8292, 0.5313], ["N", 0.7921, 0.6077, 0.7678], ["Si", 0.1471, 0.3424, 0.8015], ["N", 0.8399, 0.8652, 0.9743], ["N", 0.0217, 0.0941, 0.5021], ["N", 0.8994, 0.392, 0.7646], ["Si", 0.5631, 0.5093, 0.6693], ["N", 0.123, 0.9812, 0.9375], ["Si", 0.3034, 0.4688, 0.9302], ["N", 0.6274, 0.3024, 0.8695], ["Si", 0.7148, 0.0385, 0.6336], ["N", 0.5757, 0.779, 0.6254], ["Si", 0.2515, 0.8258, 0.8007], ["Si", 0.5799, 0.805, 0.9173], ["N", 0.0634, 0.7476, 0.9675], ["N", 0.7839, 0.2686, 0.693], ["N", 0.9717, 0.9618, 0.576], ["N", 0.3642, 0.0796, 0.9783], ["N", 0.6736, 0.7384, 0.5037], ["N", 0.1949, 0.1919, 0.6523], ["N", 0.1797, 0.276, 0.5129], ["N", 0.5515, 0.0459, 0.4998], ["Si", 0.5694, 0.9012, 0.5917], ["Si", 0.9517, 0.4928, 0.6537], ["N", 0.9485, 0.3212, 0.4754], ["N", 0.6636, 0.459, 0.6388], ["N", 0.7668, 0.1345, 0.911], ["N", 0.0181, 0.1059, 0.6366], ["N", 0.3741, 0.5672, 0.7329], ["N", 0.4029, 0.5467, 0.9083], ["Si", 0.9407, 0.3356, 0.8093], ["Si", 0.0709, 0.0073, 0.539], ["N", 0.3137, 0.0702, 0.5045], ["N", 0.4378, 0.9306, 0.5645], ["N", 0.6944, 0.0268, 0.8189], ["Si", 0.1263, 0.6408, 0.9416], ["N", 0.8125, 0.371, 0.9153], ["N", 0.4581, 0.5673, 0.6317], ["Si", 0.9894, 0.3942, 0.5845], ["N", 0.0643, 0.8613, 0.5199], ["N", 0.8064, 0.9158, 0.4913], ["N", 0.6608, 0.08, 0.6848], ["N", 0.045, 0.605, 0.6571], ["N", 0.167, 0.0885, 0.5683], ["N", 0.6398, 0.5035, 0.9251], ["Si", 0.4483, 0.4435, 0.5211], ["N", 0.4735, 0.8799, 0.9421], ["N", 0.7484, 0.5023, 0.8439], ["Si", 0.5342, 0.1179, 0.6579], ["N", 0.337, 0.4864, 0.5547], ["Si", 0.216, 0.0026, 0.7378], ["N", 0.2977, 0.9422, 0.7767], ["N", 0.4057, 0.2915, 0.8697], ["N", 0.2303, 0.1774, 0.9077], ["Si", 0.8203, 0.8186, 0.926], ["Al", 0.7804, 0.5296, 0.8997], ["N", 0.4195, 0.1731, 0.6833], ["Si", 0.1532, 0.7474, 0.5332], ["N", 0.4261, 0.3505, 0.7749], ["Si", 0.4372, 0.0641, 0.5297], ["Si", 0.8346, 0.8209, 0.6672], ["Si", 0.2697, 0.8538, 0.6638], ["N", 0.8847, 0.4734, 0.6973], ["N", 0.0751, 0.7278, 0.5803], ["Al", 0.6917, 0.0209, 0.8791], ["Si", 0.8947, 0.5291, 0.7457], ["Si", 0.5817, 0.0865, 0.7885], ["N", 0.5516, 0.7045, 0.8777], ["N", 0.4007, 0.3757, 0.4797], ["Si", 0.6545, 0.7297, 0.6662], ["N", 0.4112, 0.8329, 0.4773], ["N", 0.9131, 0.5344, 0.6016], ["Si", 0.6643, 0.3624, 0.9184], ["N", 0.1056, 0.4865, 0.5758], ["N", 0.0471, 0.4087, 0.8326], ["N", 0.8526, 0.7519, 0.5607], ["N", 0.3036, 0.3474, 0.703], ["Si", 0.4782, 0.6934, 0.8344], ["Si", 0.4856, 0.0189, 0.9522], ["N", 0.7877, 0.6991, 0.6421], ["N", 0.6272, 0.1991, 0.7557], ["Si", 0.9391, 0.9298, 0.7321], ["N", 0.9998, 0.3602, 0.6367], ["Si", 0.0519, 0.6047, 0.6026], ["N", 0.3135, 0.9498, 0.7014], ["N", 0.5794, 0.6951, 0.9543], ["N", 0.3906, 0.3476, 0.6263], ["N", 0.0131, 0.2488, 0.709], ["N", 0.7137, 0.8271, 0.6976], ["Si", 0.1049, 0.1249, 0.9262], ["Si", 0.6877, 0.5489, 0.7982], ["Si", 0.5979, 0.6402, 0.5288], ["N", 0.9947, 0.1808, 0.8952], ["Si", 0.2043, 0.5155, 0.5388], ["N", 0.0379, 0.2238, 0.7928], ["Si", 0.3268, 0.4304, 0.745], ["N", 0.6549, 0.4085, 0.7853], ["Si", 0.8579, 0.2422, 0.8974], ["Al", 0.283, 0.2147, 0.9607], ["N", 0.3435, 0.3619, 0.9687], ["Si", 0.145, 0.5919, 0.7848], ["N", 0.2473, 0.2633, 0.8225], ["Si", 0.0593, 0.7019, 0.6971], ["N", 0.5378, 0.976, 0.7544], ["N", 0.9722, 0.8363, 0.898], ["Si", 0.2189, 0.7246, 0.8609], ["N", 0.4824, 0.7069, 0.5559], ["Si", 0.001, 0.8626, 0.8445], ["Si", 0.6498, 0.148, 0.9423], ["N", 0.5724, 0.0088, 0.6254], ["Si", 0.5634, 0.3373, 0.7537], ["N", 0.1471, 0.8433, 0.8362], ["N", 0.6056, 0.2794, 0.9543], ["Si", 0.0315, 0.2414, 0.5086], ["N", 0.0331, 0.5781, 0.9026], ["N", 0.6829, 0.9241, 0.5611], ["N", 0.8287, 0.9496, 0.6435], ["N", 0.4876, 0.1535, 0.82], ["Al", 0.6978, 0.0343, 0.5155], ["Si", 0.4106, 0.4658, 0.5992], ["N", 0.8673, 0.8626, 0.7699], ["Si", 0.3074, 0.8851, 0.5902], ["Si", 0.8195, 0.9835, 0.7957], ["Si", 0.2597, 0.1651, 0.5369], ["Si", 0.1114, 0.4958, 0.8693], ["N", 0.0623, 0.0086, 0.7394], ["N", 0.2166, 0.1482, 0.738], ["N", 0.5411, 0.536, 0.5006]]}, "definitions": "The barrier for holes is the channel's valence edge less the insulator's, and that for electrons is the insulator's conduction edge less the channel's. By our own rule, the glass's valence edge passes over one filled level for every 20 anions, which in oxides usually puts it 0.2 to 0.7 eV under the highest, and with nitrogen can put it further. Its conduction edge passes over up to as many empty levels that are spread over fewer than ten atoms.", "run_times": ["r²SCAN and HSE06 on the channel's crystal in our DFT code (8 atoms): 91 s on 16 vCPUs (AMD EPYC).", "melt, quench and vibrations of the glass with PET-MAD, 6 runs (131 atoms): 1,105 to 1,220 s each on 4 vCPUs (Intel Xeon).", "r²SCAN relaxation of the glass in our DFT code, 6 runs (131 atoms): 86 to 969 s each on 16 vCPUs (AMD EPYC, Intel Xeon).", "levels of the glass in our DFT code, once with HSE06 and twice with dielectric-dependent PBE0, 6 runs (131 atoms): 149 to 343 s each on 16 vCPUs (AMD EPYC, Intel Xeon).", "melt and quench of the insulator on the channel with PET-MAD, 10 runs (280 atoms): 1,093 to 2,059 s each on 16 vCPUs (AMD EPYC).", "r²SCAN relaxation of the stack in our DFT code, 10 runs (280 atoms): 195 to 522 s each on 16 vCPUs (AMD EPYC, Intel Xeon)."]}